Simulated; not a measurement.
{"title": "Infrared bands before and after a step. Inhibitor's displacement, on hydroxylated α-Al₂O₃(0001), with 15.3 bridging OH per nm²: first SiMe₃(NMe₂) binds at O–H and loses NMe₂ as HNMe₂; and in this step AlMe₃ monomer displaces the grafted silyl group, which leaves with Me", "sort": "inhibitor's displacement", "process": "Steps of this sort occur in area-selective deposition. These molecules and this surface are one of many combinations that were calculated for comparison, and need not be a working process.", "equation": "O–SiMe₃* + AlMe₃ → O–AlMe₂* + SiMe₄", "notation": "A star marks what is bound to the surface. The atoms before a grafted atom count the surface's hydrogens that its ligands have taken, and it may be bonded to more. Me is methyl and NMe₂ is dimethylamido. AlMe₃ arrives as a monomer.", "surface": "hydroxylated α-Al₂O₃(0001), with 15.3 bridging OH per nm², carrying the product of O–H* + SiMe₃(NMe₂) → O–SiMe₃* + HNMe₂. Its Si atom is bonded to one O of the face's own", "molecules": ["SiMe₃(NMe₂), (dimethylamino)trimethylsilane (DMATMS)", "AlMe₃, trimethylaluminium (TMA)"], "series": [{"series": "on several surfaces: first SiMe₃(NMe₂) binds at X–H and loses NMe₂ as HNMe₂; and in this step AlMe₃ monomer displaces the grafted silyl group, which leaves with Me", "what_changes": "the surface", "here": "hydroxylated α-Al₂O₃(0001), with 15.3 bridging OH per nm²"}, {"series": "on hydroxylated α-Al₂O₃(0001), with 15.3 bridging OH per nm²: first SiMe₃(NMe₂) binds at O–H and loses NMe₂ as HNMe₂; and in this step a precursor of Al displaces the grafted silyl group, which leaves with Me", "what_changes": "the rest of the precursor", "here": "AlMe₃ monomer"}], "method": {"structures": "The slab was cut from the bulk crystal, with 4 Al–O₃–Al layers, of which the lowest is held. Each outer Al was replaced by three H. Its back is bare and relaxed. The cell has r²SCAN+rVV10's own lattice constants. A learned potential (or in a few steps a rule) proposed the step's product, and r²SCAN+rVV10 in our DFT code relaxed it and the surface before the step. Lower forms may exist. The periodic cell is 12.58 by 12.58 Å at 120°, with about 10 Å of vacuum along z. For this record each method relaxed all but the 35 held atoms again, in that same cell, by our quasi-Newton optimiser on VASP's forces, to 0.015 eV/Å unless a doubt says otherwise.", "dft": "Plane-wave PAW DFT in VASP 6.6.1, with a cutoff of 520 eV, the Γ point alone, Gaussian smearing of 0.01 eV, a dipole correction, and no spin unless a note says so. A value is r²SCAN+rVV10's unless it names another method.", "vibrations": "Each method's force constants are from central differences of its forces, at ±0.03 Å, or ±0.015 Å for an H on C, N, O, F or another H. Only the atoms whose positions are listed move: the added and the reacting groups, some other groups whose bond to H the step stretches, shortens or turns, and some of the atoms that hold them. The others are held in place, and atoms that a translation of the slab relates share their constants.", "bands": "A band gathers nearby modes with one assignment, and gives their summed intensity and their mean wavenumber, weighted by the intensities of r²SCAN+rVV10's modes. Another method's modes, and those with every moving H replaced by D, are matched by overlap, and left out where that is poor. Modes under 300 cm⁻¹ aren't given, nor the slab's own, nor most that are dark because like groups move out of phase. A band's coupling is the kinetic energy that the held neighbours would have as free masses, as a share of its own. It's stated from 4%, where the band is less sure, and the band is left out from 8%, or from 30% for a ligand's own motion. Some that are given still lie among the slab's own phonons, and would mix with them.", "assignments": "Our code makes the assignments, by each bond's share of the potential energy and the bends' kinetic energies. Shares are rough for bends, and for bonds in a ring or a bridge, so a name with a share under half is unsure too. “On” lists a group's bonded neighbours, and a dash says nothing of a bond's order. Symmetric and antisymmetric compare a bridge's bonds to like atoms, and otherwise the like bonds of the atom that is named first. A skeletal bend changes the directions of the named atom's bonds to heavy atoms. Its share is scaled down above 1100 cm⁻¹, where such motion is mostly recoil. A group is called hydrogen-bonded if its H points towards a C, N, O or F within 2.2 Å, and weakly so within 2.6 Å. Those limits are 2.3 and 2.9 Å for a heavier chalcogen or halogen, and 1.8 and 2.05 Å for a hydride. A force constant is the Cartesian one between the bond's two atoms, along the bond, and not a valence one.", "intensities": "An intensity is the usual double-harmonic one, per mole of cells, for only the named directions of the field. The normal one is from the slope of the whole cell's dipole, so it includes the slab's screening, and is that for a field in the vacuum. That slope is found from the forces in fields of ±0.1 V/Å in PBEsol, and otherwise from the displacements. The in-plane one sums both directions, from PBEsol's Born charges by perturbation theory, with no dipole correction. These are rough on so few k-points, and what their sum misses zero by is taken off the slab's own heavy atoms. ", "anharmonicity": "“With anharmonicity” is an estimate for stretches of H, which takes each bond as a Morse oscillator whose exponent is from DFT's forces at ±0.06 Å, with one exponent for all of a carbon's H. It's rough for hydrogen-bonded groups."}, "known_errors": ["Against 27 measured bands of groups on oxides and nitrides, mostly as powders or films, r²SCAN+rVV10's wavenumbers (with anharmonicity for stretches of H, and otherwise harmonic) are a median 1.5% off, or 27 cm⁻¹, with 11 too high. 25 are within 6%, and the worst is 9% off. Of 24 differences of 20 cm⁻¹ or more between like bands, 19 have the right sign, and their median error is 60%. 2 more measured bands couldn't be matched with a calculated one. 1 hadn't finished, and couldn't turn the verdict. That missed our marks, which were a median of 2.5%, nine in ten within 6%, four signs in five, and differences to 50%.", "Intensities weren't checked on surfaces. In 21 measured bands of 8 small gases, r²SCAN+rVV10's are a median 18% off, and lie between 0.7 and 1.6 times the measured ones, which are themselves unsure by 10 to 20%.", "The former's intensities of over 10 km/mol changed by a median of under 1% (at most 87%).", "The former's intensities of over 10 km/mol changed by a median 3% (at most 25%).", "Wavenumbers are unscaled, and are for this one structure at rest, with its periodic images moving in phase. Overtones, Fermi resonances, line widths, temperature, other conformers and sites, and coupling to groups that are held are all left out."], "before_the_step": {"moving_atoms": "Al₂SiC₃H₁₃O₅", "modes_given": "42 of 72", "bands": [{"assignment": "O–H stretch of weakly hydrogen-bonded OH on two Al", "at": "O124", "modes": 1, "harmonic_per_cm": {"r²SCAN+rVV10": 3890, "rev-vdW-DF2": 3753, "PBEsol": 3744}, "with_anharmonicity_per_cm": 3699, "harmonic_with_D_per_cm": 2831, "bond_Å": {"r²SCAN+rVV10": 0.955, "rev-vdW-DF2": 0.966, "PBEsol": 0.967}, "force_constant_eV_per_Å2": 51.3, "hydrogen_bond": "2.22 Å from H to C"}, {"assignment": "O–H stretch of hydrogen-bonded OH on two Al", "at": "O121", "modes": 1, "harmonic_per_cm": {"r²SCAN+rVV10": 3861, "rev-vdW-DF2": 3725, "PBEsol": 3674}, "with_anharmonicity_per_cm": 3665, "harmonic_with_D_per_cm": 2809, "bond_Å": {"r²SCAN+rVV10": 0.956, "rev-vdW-DF2": 0.967, "PBEsol": 0.971}, "force_constant_eV_per_Å2": 50.2, "hydrogen_bond": "2.00 Å from H to C"}, {"assignment": "O–H stretch of weakly hydrogen-bonded OH on two Al", "at": "O122", "modes": 1, "harmonic_per_cm": {"r²SCAN+rVV10": 3853, "rev-vdW-DF2": 3719, "PBEsol": 3716}, "with_anharmonicity_per_cm": 3662, "harmonic_with_D_per_cm": 2803, "bond_Å": {"r²SCAN+rVV10": 0.957, "rev-vdW-DF2": 0.968, "PBEsol": 0.969}, "force_constant_eV_per_Å2": 50.4, "hydrogen_bond": "2.28 Å from H to C"}, {"assignment": "O–H stretch of hydrogen-bonded OH on two Al", "at": "O128", "modes": 1, "harmonic_per_cm": {"r²SCAN+rVV10": 3595, "rev-vdW-DF2": 3441, "PBEsol": 3423}, "with_anharmonicity_per_cm": 3387, "harmonic_with_D_per_cm": 2617, "normal_intensity_km_per_mol": {"r²SCAN+rVV10": 0.1, "rev-vdW-DF2": 0.1, "PBEsol": 0.0}, "bond_Å": {"r²SCAN+rVV10": 0.973, "rev-vdW-DF2": 0.985, "PBEsol": 0.987}, "force_constant_eV_per_Å2": 44.0, "hydrogen_bond": "2.09 Å from H to O"}, {"assignment": "antisymmetric C–H stretch of CH₃ on Si", "at": "C155 C159 C163", "modes": 6, "harmonic_per_cm": {"r²SCAN+rVV10": 3082, "rev-vdW-DF2": 2997, "PBEsol": 3024}, "range_per_cm": [3071, 3098], "with_anharmonicity_per_cm": 2953, "harmonic_with_D_per_cm": 2279, "normal_intensity_km_per_mol": {"r²SCAN+rVV10": 32, "rev-vdW-DF2": 30, "PBEsol": 20}, "in_plane_intensity_km_per_mol": {"PBEsol": 54}, "bond_Å": {"r²SCAN+rVV10": 1.095, "rev-vdW-DF2": 1.104, "PBEsol": 1.105}, "force_constant_eV_per_Å2": 29.8}, {"assignment": "symmetric C–H stretch of CH₃ on Si", "at": "C155 C159 C163", "modes": 3, "harmonic_per_cm": {"r²SCAN+rVV10": 2998, "rev-vdW-DF2": 2922, "PBEsol": 2936}, "range_per_cm": [2993, 3003], "with_anharmonicity_per_cm": 2870, "harmonic_with_D_per_cm": 2154, "normal_intensity_km_per_mol": {"r²SCAN+rVV10": 2.7, "rev-vdW-DF2": 2.0, "PBEsol": 1.8}, "in_plane_intensity_km_per_mol": {"PBEsol": 25}, "bond_Å": {"r²SCAN+rVV10": 1.095, "rev-vdW-DF2": 1.104, "PBEsol": 1.105}, "force_constant_eV_per_Å2": 29.8}, {"assignment": "antisymmetric deformation of CH₃ on Si", "at": "C155 C159 C163", "modes": 6, "harmonic_per_cm": {"r²SCAN+rVV10": 1484, "rev-vdW-DF2": 1443, "PBEsol": 1418}, "range_per_cm": [1448, 1489], "harmonic_with_D_per_cm": 1071, "normal_intensity_km_per_mol": {"r²SCAN+rVV10": 9.6, "rev-vdW-DF2": 9.0, "PBEsol": 11}, "in_plane_intensity_km_per_mol": {"PBEsol": 3.9}}, {"assignment": "umbrella of CH₃ on Si", "at": "C155 C159 C163", "modes": 3, "harmonic_per_cm": {"r²SCAN+rVV10": 1245, "rev-vdW-DF2": 1217, "PBEsol": 1187}, "range_per_cm": [1237, 1257], "by_field_per_cm": {"normal": 1255, "in_plane": 1242}, "harmonic_with_D_per_cm": 992, "normal_intensity_km_per_mol": {"r²SCAN+rVV10": 31, "rev-vdW-DF2": 28, "PBEsol": 34}, "in_plane_intensity_km_per_mol": {"PBEsol": 100}}, {"assignment": "bend of OH on two Al", "at": "O128", "modes": 1, "harmonic_per_cm": {"r²SCAN+rVV10": 949, "rev-vdW-DF2": 946, "PBEsol": 938}}, {"assignment": "Si–O stretch of O on two Al and Si", "at": "O114", "share_percent": 35, "mixed_with": "bend of OH on two Al (23%); skeletal bend at Si on three C and O (21%)", "modes": 1, "harmonic_per_cm": {"r²SCAN+rVV10": 937, "rev-vdW-DF2": 906, "PBEsol": 903}, "in_plane_intensity_km_per_mol": {"PBEsol": 68}, "bond_Å": {"r²SCAN+rVV10": 1.65, "rev-vdW-DF2": 1.666, "PBEsol": 1.662}, "force_constant_eV_per_Å2": 22.7}, {"assignment": "bend of OH on two Al", "at": "O128", "share_percent": 54, "mixed_with": "Si–O stretch of O on two Al and Si (15%)", "modes": 1, "harmonic_per_cm": {"r²SCAN+rVV10": 903, "rev-vdW-DF2": 876, "PBEsol": 864}, "normal_intensity_km_per_mol": {"r²SCAN+rVV10": 38, "rev-vdW-DF2": 47, "PBEsol": 24}, "in_plane_intensity_km_per_mol": {"PBEsol": 350}}, {"assignment": "rock of CH₃ on Si", "at": "C155 C159 C163", "share_percent": 53, "mixed_with": "bend of OH on two Al (25%)", "modes": 3, "harmonic_per_cm": {"r²SCAN+rVV10": 841, "rev-vdW-DF2": 820, "PBEsol": 810}, "range_per_cm": [808, 852], "harmonic_with_D_per_cm": 711, "normal_intensity_km_per_mol": {"r²SCAN+rVV10": 15, "rev-vdW-DF2": 30, "PBEsol": 11}, "in_plane_intensity_km_per_mol": {"PBEsol": 220}}, {"assignment": "bend of OH on two Al", "at": "O121 O122 O124", "share_percent": 54, "mixed_with": "rock of CH₃ on Si (28%)", "modes": 3, "harmonic_per_cm": {"r²SCAN+rVV10": 833, "rev-vdW-DF2": 814, "PBEsol": 803}, "range_per_cm": [824, 860], "by_field_per_cm": {"normal": 857, "in_plane": 832}}, {"assignment": "rock of CH₃ on Si", "at": "C155 C159 C163", "share_percent": 58, "modes": 2, "harmonic_per_cm": {"r²SCAN+rVV10": 761, "rev-vdW-DF2": 744, "PBEsol": 729}, "range_per_cm": [758, 763], "normal_intensity_km_per_mol": {"r²SCAN+rVV10": 3.0, "rev-vdW-DF2": 2.9, "PBEsol": 4.3}}, {"assignment": "antisymmetric Si–C stretch of CH₃ on Si", "at": "C155 C159 C163", "share_percent": 45, "mixed_with": "Al–O stretch of OH on two Al (24%); rock of CH₃ on Si (15%)", "modes": 2, "harmonic_per_cm": {"r²SCAN+rVV10": 665, "rev-vdW-DF2": 648, "PBEsol": 644}, "range_per_cm": [660, 667], "normal_intensity_km_per_mol": {"r²SCAN+rVV10": 16, "rev-vdW-DF2": 7.1, "PBEsol": 32}, "in_plane_intensity_km_per_mol": {"PBEsol": 53}, "bond_Å": {"r²SCAN+rVV10": 1.881, "rev-vdW-DF2": 1.893, "PBEsol": 1.886}, "force_constant_eV_per_Å2": 13.8}, {"assignment": "rock of CH₃ on Si", "at": "C155 C159 C163", "share_percent": 48, "mixed_with": "antisymmetric Si–C stretch of CH₃ on Si (26%)", "modes": 2, "harmonic_per_cm": {"r²SCAN+rVV10": 660, "rev-vdW-DF2": 647, "PBEsol": 637}, "normal_intensity_km_per_mol": {"r²SCAN+rVV10": 13, "rev-vdW-DF2": 20, "PBEsol": 2.8}, "in_plane_intensity_km_per_mol": {"PBEsol": 31}}, {"assignment": "symmetric Si–C stretch of CH₃ on Si", "at": "C155 C159 C163", "share_percent": 61, "modes": 1, "harmonic_per_cm": {"r²SCAN+rVV10": 639, "rev-vdW-DF2": 618, "PBEsol": 622}, "normal_intensity_km_per_mol": {"r²SCAN+rVV10": 9.9, "rev-vdW-DF2": 15, "PBEsol": 4.9}, "bond_Å": {"r²SCAN+rVV10": 1.882, "rev-vdW-DF2": 1.894, "PBEsol": 1.887}, "force_constant_eV_per_Å2": 13.7}, {"assignment": "torsion of CH₃ on Si", "at": "C155 C159 C163", "share_percent": 47, "mixed_with": "skeletal bend at OH on two Al (15%); skeletal bend at Al on six O (15%)", "coupling_percent": 29, "modes": 4, "harmonic_per_cm": {"r²SCAN+rVV10": 344, "rev-vdW-DF2": 332, "PBEsol": 329}, "range_per_cm": [321, 355], "by_field_per_cm": {"normal": 332, "in_plane": 348}, "in_plane_intensity_km_per_mol": {"PBEsol": 27}}], "strongest_left_out_for_their_coupling": ["bend of OH on two Al", "Al–O stretch of OH on two Al", "symmetric Al–O stretch of OH on two Al", "skeletal bend at Al on six O", "antisymmetric Al–O stretch of OH on two Al", "skeletal bend at OH on two Al"], "agreement": "rev-vdW-DF2's wavenumbers lie a mean 2.8% below r²SCAN+rVV10's, and it agrees on the order of 26 of 26 pairs of bands 20 to 200 cm⁻¹ apart. PBEsol's wavenumbers lie a mean 3.6% below r²SCAN+rVV10's, and it agrees on the order of 26 of 26 pairs of bands 20 to 200 cm⁻¹ apart."}, "after_the_step": {"moving_atoms": "Al₄C₂H₁₀O₅", "modes_given": "30 of 63", "bands": [{"assignment": "O–H stretch of OH on two Al", "at": "O122", "modes": 1, "harmonic_per_cm": {"r²SCAN+rVV10": 3858, "rev-vdW-DF2": 3727, "PBEsol": 3755}, "with_anharmonicity_per_cm": 3671, "harmonic_with_D_per_cm": 2809, "bond_Å": {"r²SCAN+rVV10": 0.958, "rev-vdW-DF2": 0.968, "PBEsol": 0.968}, "force_constant_eV_per_Å2": 51.0}, {"assignment": "O–H stretch of hydrogen-bonded OH on two Al", "at": "O124", "modes": 1, "harmonic_per_cm": {"r²SCAN+rVV10": 3835, "rev-vdW-DF2": 3701, "PBEsol": 3679}, "with_anharmonicity_per_cm": 3641, "harmonic_with_D_per_cm": 2791, "bond_Å": {"r²SCAN+rVV10": 0.958, "rev-vdW-DF2": 0.969, "PBEsol": 0.971}, "force_constant_eV_per_Å2": 49.9, "hydrogen_bond": "2.14 Å from H to C"}, {"assignment": "O–H stretch of hydrogen-bonded OH on two Al", "at": "O121", "modes": 1, "harmonic_per_cm": {"r²SCAN+rVV10": 3610, "rev-vdW-DF2": 3479, "PBEsol": 3398}, "with_anharmonicity_per_cm": 3384, "harmonic_with_D_per_cm": 2629, "bond_Å": {"r²SCAN+rVV10": 0.968, "rev-vdW-DF2": 0.979, "PBEsol": 0.985}, "force_constant_eV_per_Å2": 44.5, "hydrogen_bond": "1.91 Å from H to C"}, {"assignment": "O–H stretch of hydrogen-bonded OH on three Al", "at": "O128", "modes": 1, "harmonic_per_cm": {"r²SCAN+rVV10": 3257, "rev-vdW-DF2": 3094, "PBEsol": 3026}, "with_anharmonicity_per_cm": 3011, "harmonic_with_D_per_cm": 2372, "bond_Å": {"r²SCAN+rVV10": 0.993, "rev-vdW-DF2": 1.007, "PBEsol": 1.012}, "force_constant_eV_per_Å2": 36.2, "hydrogen_bond": "1.83 Å from H to O"}, {"assignment": "antisymmetric C–H stretch of CH₃ on Al", "at": "C172 C176", "modes": 4, "harmonic_per_cm": {"r²SCAN+rVV10": 3055, "rev-vdW-DF2": 2973, "PBEsol": 3004}, "range_per_cm": [3036, 3066], "by_field_per_cm": {"normal": 3065, "in_plane": 3048}, "with_anharmonicity_per_cm": 2926, "harmonic_with_D_per_cm": 2256, "normal_intensity_km_per_mol": {"r²SCAN+rVV10": 33, "rev-vdW-DF2": 30, "PBEsol": 20}, "in_plane_intensity_km_per_mol": {"PBEsol": 44}, "bond_Å": {"r²SCAN+rVV10": 1.098, "rev-vdW-DF2": 1.106, "PBEsol": 1.107}, "force_constant_eV_per_Å2": 29.3}, {"assignment": "symmetric C–H stretch of CH₃ on Al", "at": "C172 C176", "modes": 2, "harmonic_per_cm": {"r²SCAN+rVV10": 2970, "rev-vdW-DF2": 2896, "PBEsol": 2918}, "with_anharmonicity_per_cm": 2841, "harmonic_with_D_per_cm": 2137, "normal_intensity_km_per_mol": {"r²SCAN+rVV10": 2.2, "rev-vdW-DF2": 1.9, "PBEsol": 2.7}, "in_plane_intensity_km_per_mol": {"PBEsol": 27}, "bond_Å": {"r²SCAN+rVV10": 1.099, "rev-vdW-DF2": 1.107, "PBEsol": 1.107}, "force_constant_eV_per_Å2": 29.1}, {"assignment": "antisymmetric deformation of CH₃ on Al", "at": "C172 C176", "modes": 4, "harmonic_per_cm": {"r²SCAN+rVV10": 1466, "rev-vdW-DF2": 1425, "PBEsol": 1401}, "range_per_cm": [1455, 1471], "harmonic_with_D_per_cm": 1058, "normal_intensity_km_per_mol": {"r²SCAN+rVV10": 4.4, "rev-vdW-DF2": 4.4, "PBEsol": 5.8}, "in_plane_intensity_km_per_mol": {"PBEsol": 2.8}}, {"assignment": "bend of OH on three Al", "at": "O128", "modes": 1, "harmonic_per_cm": {"r²SCAN+rVV10": 1260, "rev-vdW-DF2": 1240, "PBEsol": 1235}, "harmonic_with_D_per_cm": 925}, {"assignment": "umbrella of CH₃ on Al", "at": "C172 C176", "modes": 2, "harmonic_per_cm": {"r²SCAN+rVV10": 1214, "rev-vdW-DF2": 1188, "PBEsol": 1160}, "range_per_cm": [1208, 1221], "by_field_per_cm": {"normal": 1220, "in_plane": 1209}, "harmonic_with_D_per_cm": 948, "normal_intensity_km_per_mol": {"r²SCAN+rVV10": 36, "rev-vdW-DF2": 31, "PBEsol": 38}, "in_plane_intensity_km_per_mol": {"PBEsol": 30}}, {"assignment": "bend of OH on two Al", "at": "O121", "modes": 1, "harmonic_per_cm": {"r²SCAN+rVV10": 1026, "rev-vdW-DF2": 1007, "PBEsol": 1024}, "harmonic_with_D_per_cm": 761}, {"assignment": "bend of OH on two Al", "at": "O124", "modes": 1, "harmonic_per_cm": {"r²SCAN+rVV10": 886, "rev-vdW-DF2": 858, "PBEsol": 842}}, {"assignment": "bend of OH on three Al", "at": "O128", "share_percent": 77, "coupling_percent": 7, "modes": 1, "harmonic_per_cm": {"r²SCAN+rVV10": 822, "rev-vdW-DF2": 807, "PBEsol": 811}}, {"assignment": "bend of OH on two Al", "at": "O122", "coupling_percent": 8, "modes": 1, "harmonic_per_cm": {"r²SCAN+rVV10": 813, "rev-vdW-DF2": 792, "PBEsol": 781}, "harmonic_with_D_per_cm": 640}, {"assignment": "antisymmetric Al–O stretch of O on three Al", "at": "O114", "modes": 1, "harmonic_per_cm": {"r²SCAN+rVV10": 787, "rev-vdW-DF2": 758, "PBEsol": 761}, "harmonic_with_D_per_cm": 789, "bond_Å": {"r²SCAN+rVV10": 1.787, "rev-vdW-DF2": 1.802, "PBEsol": 1.797}, "force_constant_eV_per_Å2": 12.8}, {"assignment": "rock of CH₃ on Al", "at": "C172 C176", "share_percent": 50, "modes": 2, "harmonic_per_cm": {"r²SCAN+rVV10": 727, "rev-vdW-DF2": 716, "PBEsol": 714}, "range_per_cm": [712, 740], "by_field_per_cm": {"normal": 712, "in_plane": 728}}, {"assignment": "Al–O stretch of OH on two Al", "at": "O124", "share_percent": 57, "coupling_percent": 6, "modes": 1, "harmonic_per_cm": {"r²SCAN+rVV10": 681, "rev-vdW-DF2": 663, "PBEsol": 661}, "bond_Å": {"r²SCAN+rVV10": 1.813, "rev-vdW-DF2": 1.824, "PBEsol": 1.82}, "force_constant_eV_per_Å2": 11.0}, {"assignment": "bend of OH on two Al", "at": "O121 O124", "share_percent": 24, "mixed_with": "rock of CH₃ on Al (24%)", "coupling_percent": 7, "modes": 1, "harmonic_per_cm": {"r²SCAN+rVV10": 650, "rev-vdW-DF2": 643, "PBEsol": 648}, "normal_intensity_km_per_mol": {"r²SCAN+rVV10": 0.2, "rev-vdW-DF2": 0.5, "PBEsol": 0.4}}, {"assignment": "antisymmetric Al–O stretch of OH on three Al", "at": "O128", "share_percent": 33, "mixed_with": "skeletal bend at Al on six O (19%)", "coupling_percent": 5, "modes": 1, "harmonic_per_cm": {"r²SCAN+rVV10": 641, "rev-vdW-DF2": 620, "PBEsol": 622}, "bond_Å": {"r²SCAN+rVV10": 1.886, "rev-vdW-DF2": 1.9, "PBEsol": 1.891}, "force_constant_eV_per_Å2": 5.9}, {"assignment": "rock of CH₃ on Al", "at": "C172 C176", "share_percent": 26, "mixed_with": "bend of OH on two Al (20%)", "coupling_percent": 5, "modes": 1, "harmonic_per_cm": {"r²SCAN+rVV10": 635, "rev-vdW-DF2": 625, "PBEsol": 619}}, {"assignment": "symmetric Al–O stretch of O on three Al", "at": "O114", "share_percent": 20, "mixed_with": "rock of CH₃ on Al (19%)", "coupling_percent": 8, "modes": 1, "harmonic_per_cm": {"r²SCAN+rVV10": 618, "rev-vdW-DF2": 606, "PBEsol": 603}, "normal_intensity_km_per_mol": {"r²SCAN+rVV10": 0.1, "rev-vdW-DF2": 0.5, "PBEsol": 1.0}, "bond_Å": {"r²SCAN+rVV10": 1.804, "rev-vdW-DF2": 1.816, "PBEsol": 1.812}, "force_constant_eV_per_Å2": 11.0}, {"assignment": "antisymmetric Al–C stretch of CH₃ on Al", "at": "C172 C176", "share_percent": 55, "coupling_percent": 4, "modes": 1, "harmonic_per_cm": {"r²SCAN+rVV10": 592, "rev-vdW-DF2": 579, "PBEsol": 576}, "normal_intensity_km_per_mol": {"r²SCAN+rVV10": 0.3, "rev-vdW-DF2": 0.5, "PBEsol": 1.5}, "bond_Å": {"r²SCAN+rVV10": 1.996, "rev-vdW-DF2": 2.007, "PBEsol": 2.001}, "force_constant_eV_per_Å2": 10.2}], "strongest_left_out_for_their_coupling": ["Al–O stretch of OH on two Al", "antisymmetric Al–O stretch of O on three Al", "antisymmetric Al–O stretch of OH on two Al", "skeletal bend at Al on six O", "symmetric Al–C stretch of CH₃ on Al", "bend of OH on two Al"], "agreement": "rev-vdW-DF2's wavenumbers lie a mean 2.6% below r²SCAN+rVV10's, and it agrees on the order of 46 of 46 pairs of bands 20 to 200 cm⁻¹ apart. PBEsol's wavenumbers lie a mean 3.0% below r²SCAN+rVV10's, and it agrees on the order of 46 of 46 pairs of bands 20 to 200 cm⁻¹ apart."}, "difference_spectrum": {"about": "r²SCAN+rVV10's harmonic spectrum of the moving groups alone, after the step less before, for a field along the normal, with Gaussian lines 20 cm⁻¹ wide at half height. These are its largest peaks above 1090 cm⁻¹ that come from the bands given, each as the km/mol of one line of the same height. A band that only shifts makes a loss beside a gain, though one of the two can be too low or too weak to be listed. Gases aren't included. Nor are any groups that were held, whose intensities can change by as much or more, as an adsorbate screens or turns them.", "peaks": [{"per_cm": 3889, "mostly": "O–H stretch of weakly hydrogen-bonded OH on two Al"}, {"per_cm": 3861, "mostly": "O–H stretch of hydrogen-bonded OH on two Al"}, {"per_cm": 3834, "mostly": "O–H stretch of hydrogen-bonded OH on two Al"}, {"per_cm": 3610, "mostly": "O–H stretch of hydrogen-bonded OH on two Al"}, {"per_cm": 3257, "mostly": "O–H stretch of hydrogen-bonded OH on three Al"}, {"per_cm": 3083, "mostly": "antisymmetric C–H stretch of CH₃ on Si"}, {"per_cm": 3064, "gain": 26, "mostly": "antisymmetric C–H stretch of CH₃ on Al"}, {"per_cm": 1490, "loss": 9.1, "mostly": "antisymmetric deformation of CH₃ on Si"}, {"per_cm": 1467, "gain": 3.6, "mostly": "antisymmetric deformation of CH₃ on Al"}, {"per_cm": 1266, "mostly": "bend of OH on three Al"}, {"per_cm": 1249, "loss": 6.4, "mostly": "umbrella of CH₃ on Si"}, {"per_cm": 1221, "mostly": "umbrella of CH₃ on Al"}], "held_groups": "By PBEsol's forces in fields of ±0.1 V/Å, and with each bond as a local mode, the held bonds' stretches' summed normal intensity goes from 69 to 81 km/mol for 16 O–H."}, "run_times": ["r²SCAN+rVV10 relaxation in VASP, after a rough warm-up in PBEsol, 2 runs (162 to 166 atoms): 758 to 934 s each on 32 vCPUs (AMD EPYC).", "r²SCAN+rVV10 force constants and dipole derivatives by finite differences in VASP, after a rough warm-up in PBEsol, 17 runs (162 to 166 atoms): 1,723 to 7,213 s each on 32 vCPUs (AMD EPYC, Intel Xeon).", "rev-vdW-DF2 relaxation in VASP, after a rough warm-up in PBEsol, 2 runs (162 to 166 atoms): 896 to 1,067 s each on 16 vCPUs (AMD EPYC, Intel Xeon).", "rev-vdW-DF2 force constants and dipole derivatives by finite differences in VASP, after a rough warm-up in PBEsol, 13 runs (162 to 166 atoms): 799 to 9,155 s each on 16 vCPUs (AMD EPYC, Intel Xeon).", "PBEsol relaxation in VASP, after a rough warm-up in PBEsol, 2 runs (162 to 166 atoms): 564 to 780 s each on 16 vCPUs (AMD EPYC).", "PBEsol force constants and dipole derivatives by finite differences in VASP, after a rough warm-up in PBEsol, 13 runs (162 to 166 atoms): 470 to 5,085 s each on 16 vCPUs (AMD EPYC, Intel Xeon).", "PBEsol Born charges by perturbation theory in VASP, after a rough warm-up in PBEsol, 2 runs (162 to 166 atoms): 4,089 to 6,927 s each on 16 vCPUs (AMD EPYC).", "PBEsol forces in two fields along the normal in VASP, after a rough warm-up in PBEsol, 2 runs (162 to 166 atoms): 591 to 985 s each on 16 vCPUs (AMD EPYC)."]}